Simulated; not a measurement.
{"reaction": "Hf(NMe2)3(NiPr2) → Hf(NMe2)3 + NiPr2", "what": "Loss of NiPr2 from (diisopropylamido)tris(dimethylamido)hafnium as a radical, in the gas", "ligands": {"NMe2": "dimethylamido", "NiPr2": "diisopropylamido"}, "about": "Each species is calculated as one uncharged molecule in vacuum, in its lowest form found, whatever its form in a real solid, liquid or vapour. Molecules are chosen to fill series, and some have never been made.", "series": ["Loss of NiPr2 from M(NMe2)3(NiPr2) as a radical, in the gas", "Loss of X from Hf(NMe2)3X as a radical, in the gas", "Loss of NiPr2 from Hf(NiPr2)Z3 as a radical, in the gas"], "method": {"program": "The DFT code, in Gaussian basis sets, with all electrons and scalar relativity (X2C).", "structures": "Shapes, conformers and spins were searched with the learned potential OrbMol-v2. The lowest few of each spin were then relaxed in PBE0-D3(BJ), which also gave the harmonic vibrations. That used x2c-TZVPPall on C and H, and the energies' basis on other atoms.", "energies": "Single points on those structures, each with a search for lower electronic states, in x2c-TZVPPall (quadruple zeta from K on) with added diffuse functions, and with no counterpoise correction. Open shells are unrestricted, and so is a singlet where that lowers it. Each species has the spin that is lowest in ωB97M-V, which is the main method. ωB97M(2) is a double hybrid. Its second-order term can fail badly for a partly filled d shell, above all in the first row.", "thermal_terms": "An ideal gas at 1 bar, of rigid rotors with PBE0-D3(BJ)'s unscaled harmonic vibrations. The entropy of modes under about 100 cm⁻¹ is damped by Grimme's formula. Only one conformer counts, so entropies and free energies of floppy molecules are rough. All the methods share these terms, and the spin–orbit shift.", "charges_and_bond_orders": "Intrinsic charges and spin populations come from the DFT code's own form of intrinsic atomic orbitals, and bond orders are Wiberg–Mayer indices in similar orbitals.", "spin_orbit_coupling": "Its shift is that of self-consistent two-component PBE0, in a triple-zeta basis with spin–orbit core potentials on heavy atoms. A light degenerate radical has its first-order lowering instead, and a free F, Cl or Br atom has its hydride's shift plus that lowering (an atom's from the DFT code's built-in PBE atom)."}, "check_against_measurements": "This reaction counts as unchecked, as the check had too few cases like it. On 30 measured transition metals' bond enthalpies (nearly all to F, Cl or methyl, and none of them to Zr or Hf), ωB97M-V is off by a mean of 18 kJ/mol (4.8%), and passes the marks that were set beforehand.", "check_of_the_search": "Of 139 random reactions that were searched again, with 2.5 times the effort and other random starts, 0 of 263 species and 2 of 32 saddles came out over 4 kJ/mol lower. The largest fall in a barrier was 41 kJ/mol (13%). The reaction enthalpies moved by a mean of 0.1 kJ/mol (0.04%). That leaves out 1 whose repeat hadn't ended.", "products_less_reactants": {"enthalpy_at_298_K_kJ_per_mol": {"ωB97M-V": 399.7, "PBE0-D3(BJ)": 376.2, "r²SCAN-D4": 361.9, "ωB97M(2)": 402.7}, "agreement": "The 4 values agree on its sign. They span 41 kJ/mol, or 10% of ωB97M-V's.", "its_parts_kJ_per_mol": {"ωB97M-V electronic energy": 406.7, "spin–orbit shift": 0.3, "PBE0-D3(BJ) zero-point energy": -7.7, "heating to 298 K": 0.4}, "PBE0-D3(BJ)_entropy_at_298_K_J_per_mol_K": 205, "ωB97M-V_Gibbs_energy_at_1_bar_kJ_per_mol": {"298 K": 338, "500 K": 295, "700 K": 253}, "D3(BJ)_dispersion's_part_of_PBE0's_value_kJ_per_mol": 39.9}, "the_broken_bond_in_PBE0-D3(BJ)": {"ligand": "NiPr2", "distances_Å": {"Hf–N": 2.035}, "bond_order": 0.97, "relaxed_force_constant_N_per_m": 296, "ligand's_intrinsic_charge_e": -0.31, "ligand's_Bader_charge_e": -0.6, "electronic_energy_to_part_the_unrelaxed_fragments_kJ_per_mol": 423, "their_relaxation_afterwards_kJ_per_mol": {"the rest": -24, "the ligand": -16}}, "ceilings_on_the_rate": {"method": "A rough ceiling, as no path was searched: the equilibrium constant, times the rate at which the two products would rejoin if every collision of hard spheres 5 Å across did so, and at most kT/h. A barrier to rejoining, a change of spin or the need to line up makes the real rate lower, perhaps by powers of ten. It's the forward rate alone, in the high-pressure limit, so a small molecule at a reactor's pressure can be far slower, and a surface far faster. The rates aren't checked against measurements, and an error of 10 kJ/mol changes one 8-fold at 300 °C. The methods share their entropies, whose error can be tenfold too, and isn't in the spread.", "200 °C": {"log10_of_the_rate_per_s": {"ωB97M-V": -23.6, "PBE0-D3(BJ)": -21.0, "r²SCAN-D4": -19.4, "ωB97M(2)": -23.9}, "spread_across_methods_in_powers_of_ten": 4.5, "in_ωB97M-V": {"set_by": "the products' parting", "ΔH_kJ_per_mol": 398, "log10_of_the_prefactor_of_exp(−ΔH/RT)_per_s": 20.3}}, "300 °C": {"log10_of_the_rate_per_s": {"ωB97M-V": -15.9, "PBE0-D3(BJ)": -13.8, "r²SCAN-D4": -12.4, "ωB97M(2)": -16.2}, "spread_across_methods_in_powers_of_ten": 3.7, "in_ωB97M-V": {"set_by": "the products' parting", "ΔH_kJ_per_mol": 396, "log10_of_the_prefactor_of_exp(−ΔH/RT)_per_s": 20.2}}, "400 °C": {"log10_of_the_rate_per_s": {"ωB97M-V": -10.5, "PBE0-D3(BJ)": -8.7, "r²SCAN-D4": -7.6, "ωB97M(2)": -10.7}, "spread_across_methods_in_powers_of_ten": 3.2, "in_ωB97M-V": {"set_by": "the products' parting", "ΔH_kJ_per_mol": 395, "log10_of_the_prefactor_of_exp(−ΔH/RT)_per_s": 20.1}}}, "species": [{"species": "Hf(NMe2)3(NiPr2)", "name": "(diisopropylamido)tris(dimethylamido)hafnium", "formula": "C12H32HfN4", "spin": "singlet", "starts_relaxed": {"by the learned potential": 48, "by DFT, until clearly higher": 2}, "in_PBE0-D3(BJ)": {"bonds_to_the_centre": [{"ligand": "NMe2", "count": 3, "distances_Å": {"Hf–N": 2.038}, "bond_order": 0.95, "relaxed_force_constant_N_per_m": 304, "ligand's_intrinsic_charge_e": -0.34}, {"ligand": "NiPr2", "count": 1, "distances_Å": {"Hf–N": 2.035}, "bond_order": 0.97, "relaxed_force_constant_N_per_m": 296, "ligand's_intrinsic_charge_e": -0.31}], "angles_degrees": {"N–Hf–N": [108, 109, 110, 113]}, "centre's_charge_e": {"intrinsic": 1.34, "Bader": 2.44}, "dipole_moment_D": 0.43, "highest_filled_level_eV": -5.59, "orbital_gap_eV": 5.32, "zero_point_energy_kJ_per_mol": 1149.8, "entropy_at_298_K_J_per_mol_K": 718, "strongest_harmonic_infrared_bands_[cm⁻¹,km/mol]": [[989, 321], [1214, 165], [2958, 406], [2964, 340], [2990, 235]], "atoms_Å": "Hf 0.000 0.000 0.000; C -0.882 0.162 2.915; N 0.146 -0.291 2.012; C 1.186 -1.011 2.700; H -0.486 0.854 3.672; H -1.351 -0.674 3.456; H -1.674 0.689 2.374; H 1.946 -1.365 2.000; H 0.792 -1.892 3.230; H 1.689 -0.383 3.450; C -2.805 0.725 -1.359; N -1.960 -0.105 -0.546; C -2.676 -1.237 -0.005; H -2.246 1.568 -1.767; H -3.651 1.134 -0.786; H -3.232 0.167 -2.206; H -3.070 -1.893 -0.796; H -2.024 -1.851 0.629; H -3.528 -0.927 0.618; C 0.501 -2.608 -1.641; N 1.052 -1.486 -0.927; C 2.492 -1.515 -0.917; H 0.804 -3.567 -1.195; H -0.591 -2.572 -1.641; H 0.829 -2.625 -2.691; H 2.881 -2.416 -0.417; H 2.900 -0.648 -0.389; H 2.913 -1.505 -1.934; C 2.789 2.179 1.007; C 1.573 2.781 0.315; C 0.650 3.441 1.332; N 0.860 1.784 -0.469; C 0.781 2.019 -1.907; C 0.042 3.306 -2.264; C 2.139 1.959 -2.600; H 2.475 1.393 1.698; H 3.474 1.743 0.278; H 3.334 2.933 1.582; H 1.936 3.566 -0.358; H 0.278 2.692 2.036; H -0.209 3.896 0.836; H 1.171 4.213 1.903; H 0.183 1.189 -2.328; H 0.609 4.183 -1.944; H -0.933 3.344 -1.778; H -0.103 3.385 -3.344; H 2.622 1.001 -2.411; H 2.033 2.088 -3.680; H 2.796 2.752 -2.236"}}, {"species": "Hf(NMe2)3", "name": "tris(dimethylamido)hafnium", "formula": "C6H18HfN3", "spin": "doublet", "⟨S²⟩_in_ωB97M-V": 0.752, "starts_relaxed": {"by the learned potential": 32, "by DFT, until clearly higher": 1}, "in_PBE0-D3(BJ)": {"bonds_to_the_centre": [{"ligand": "NMe2", "count": 3, "distances_Å": {"Hf–N": 2.024}, "bond_order": 1.01, "relaxed_force_constant_N_per_m": 302, "ligand's_intrinsic_charge_e": -0.33}], "angles_degrees": {"N–Hf–N": [120]}, "centre's_charge_e": {"intrinsic": 0.98, "Bader": 1.86}, "centre's_intrinsic_spin_population": 1.04, "dipole_moment_D": 0.32, "highest_filled_level_eV": -4.0, "orbital_gap_eV": 3.04, "zero_point_energy_kJ_per_mol": 639.5, "entropy_at_298_K_J_per_mol_K": 534, "strongest_harmonic_infrared_bands_[cm⁻¹,km/mol]": [[984, 354], [1293, 151], [2971, 678], [3010, 225], [3069, 131]], "atoms_Å": "Hf 0.000 0.000 0.000; C 2.575 1.302 -0.858; N 1.780 0.101 -0.957; C 2.414 -0.897 -1.779; H 2.723 1.781 -1.837; H 3.569 1.097 -0.437; H 2.100 2.036 -0.198; H 3.382 -1.215 -1.366; H 2.600 -0.523 -2.796; H 1.783 -1.784 -1.875; C -2.120 1.656 1.350; N -0.992 1.705 0.450; C -0.739 3.041 -0.024; H -1.969 2.306 2.224; H -3.052 1.972 0.860; H -2.275 0.643 1.735; H 0.094 3.054 -0.732; H -1.612 3.456 -0.546; H -0.493 3.728 0.798; C -0.179 -3.003 0.102; N -0.945 -1.782 0.170; C -2.350 -2.036 0.350; H 0.892 -2.793 0.006; H -0.301 -3.609 1.011; H -0.474 -3.627 -0.754; H -2.553 -2.567 1.292; H -2.920 -1.104 0.363; H -2.756 -2.652 -0.465"}}, {"species": "NiPr2", "name": "diisopropylaminyl radical", "formula": "C6H14N", "smiles": "CC(C)[N]C(C)C", "spin": "doublet", "⟨S²⟩_in_ωB97M-V": 0.754}], "run_times": ["search over shapes, conformers and spins, with the learned potential OrbMol-v2, 3 runs (21 to 49 atoms): 61 to 878 s each on 4 vCPUs (AMD EPYC).", "PBE0-D3(BJ) relaxations and vibrations, in the DFT code (49 atoms): 915 s on 32 vCPUs (AMD EPYC).", "single points in four functionals, with PBE0's charges and bond orders, in the DFT code (49 atoms): 371 s on 32 vCPUs (AMD EPYC).", "PBE0-D3(BJ) relaxations and vibrations, in the DFT code (28 atoms): 367 s on 16 vCPUs (AMD EPYC).", "single points in four functionals, with PBE0's charges and bond orders, in the DFT code (28 atoms): 234 s on 16 vCPUs (AMD EPYC).", "PBE0-D3(BJ) relaxations and vibrations, in the DFT code (21 atoms): 71 s on 8 vCPUs (AMD EPYC).", "single points in four functionals, with PBE0's charges and bond orders, in the DFT code (21 atoms): 65 s on 8 vCPUs (AMD EPYC).", "PBE0 single points without and with spin–orbit coupling, in the DFT code (49 atoms): 64 s on 16 vCPUs (AMD EPYC).", "PBE0 single points without and with spin–orbit coupling, in the DFT code, 2 runs (21 to 28 atoms): 93 to 122 s each on 8 vCPUs (AMD EPYC).", "PBE0-D3(BJ) single points of the two unrelaxed fragments, in the DFT code (28 atoms): 34 s on 16 vCPUs (AMD EPYC)."]}